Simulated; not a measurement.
{"formula": "Yb2CuGe4O12", "space_group": "P-1", "property": "orbital make-up of the electronic states", "method": {"name": "r²SCAN+U (U = 3 eV on Cu), with Löwdin's projections of the states", "program": "our DFT code", "known_error": "In our tests on eleven compounds of Cr to Ni, VASP's U, which acts on other orbitals than our DFT code's, gave the d states 1 to 9 points more of the valence edge, in one made the lowest empty state another band's, and moved the d states' centre up by up to 0.4 eV and the anion's p down by up to 0.6 in the five where those were compared, while another choice of orbitals often changes a share by 10 to 60% of itself."}, "notes": ["Our DFT code projects the states on free atoms' orbitals, made orthogonal by Löwdin's method, and our own script averages over energy, so counts and shares are approximate.", "A shell's centre is the mean energy of the middle 80% of its filled states, over all its element's atoms, and its marks are the means around their 10% and 90% points. Its count includes its share of the bonds, so a formally empty shell has one too.", "What a shell has below the lowest energy that is counted, as in the 2s bands of N, O and F, is left out, so its count can be short.", "Energies are from the valence-band top, and states are counted down to −12 eV, or −17 for Ge 4s. A shell may have gaps between its marks, so its centre is a mean and needn't be a level. Weight in a distant band can pull a mark far out, and the centre too.", "The U lowers the filled states of the shell that it acts on and raises the empty ones, so these figures depend on its size.", "The shares of the highest filled and the lowest empty state are means over any states that are degenerate with them. Those within 0.3 eV can differ, since a flatter band nearby can outweigh that state.", "The rest of the states lies in shells that aren't named, such as most elements' outer s, or in no orbital, as between the atoms. Most metals' empty p shells aren't projected on, so their neighbours' counts and shares take in part of that weight.", "The d shell of Yb is wide enough to take in part of the neighbours' states, so its weight in the filled states can be too high.", "These states are calculated without spin–orbit coupling, which would split Yb 4f.", "The remaining notes are on the crystal's structure and ground state.", "r²SCAN binds trivalent Yb too weakly, by about 0.6 eV for each Yb atom beyond its usual error, and divalent YbCl₂ by 0.4, in our tests against measurement. It also puts Yb's filled 4f levels too high, which narrows the gap of a compound of divalent Yb or closes it.", "Beside the open 4f shell of trivalent Ce, Eu or Yb, the gap in r²SCAN+U usually opens at the 4f levels, and was 4 to 8 times too narrow in our tests on five oxides.", "With spin–orbit coupling a gap in r²SCAN+U is usually too narrow, so it needn't be nearer the real one than the gap without.", "r²SCAN+U can choose the wrong magnetic order, or give one to a crystal that really has none."], "caution": "The crystal's structure or ground state is in some doubt; see the notes after the results.", "values": {"filled_shells": {"Yb 5d": {"electrons_per_atom": 1.1, "centre_eV": -3.0, "lower_mark_eV": -5.5, "upper_mark_eV": -1.3}, "Yb 4f": {"electrons_per_atom": 13.0, "centre_eV": -1.27, "lower_mark_eV": -2.4, "upper_mark_eV": -0.2}, "Cu 3d": {"electrons_per_atom": 9.2, "centre_eV": -3.15, "lower_mark_eV": -5.2, "upper_mark_eV": -1.2}, "Ge 4s": {"electrons_per_atom": 0.5, "centre_eV": -7.48, "lower_mark_eV": -8.7, "upper_mark_eV": -4.4}, "Ge 4p": {"electrons_per_atom": 1.0, "centre_eV": -4.39, "lower_mark_eV": -6.3, "upper_mark_eV": -2.3}, "O 2p": {"electrons_per_atom": 5.0, "centre_eV": -2.64, "lower_mark_eV": -5.9, "upper_mark_eV": -0.8}}, "shares_within_0.3_eV_of_the_valence_band_top_percent": {"Yb 4f": 76, "O 2p": 20, "Cu 3d": 1, "the rest": 1}, "shares_within_0.3_eV_of_the_conduction_band_bottom_percent": {"Yb 4f": 93, "O 2p": 5, "the rest": 1}, "shares_of_the_highest_filled_state_percent": {"Yb 4f": 56, "O 2p": 37, "Cu 3d": 4, "Yb 5d": 1, "the rest": 2}, "shares_of_the_lowest_empty_state_percent": {"Yb 4f": 94, "O 2p": 4, "the rest": 1}}, "structure": {"cell": {"a": 4.919, "b": 7.117, "c": 7.875, "alpha": 66.57, "beta": 87.01, "gamma": 77.33}, "sites": [["Yb", "2i", 0.0442, 0.7708, 0.4497], ["Cu", "1a", 0, 0, 0], ["Ge", "2i", 0.4165, 0.3817, 0.7938], ["Ge", "2i", 0.4579, 0.1658, 0.224], ["O", "2i", 0.2504, 0.0106, 0.7966], ["O", "2i", 0.2103, 0.4252, 0.6053], ["O", "2i", 0.2557, 0.7754, 0.1948], ["O", "2i", 0.2638, 0.3012, 0.0107], ["O", "2i", 0.2232, 0.066, 0.3905], ["O", "2i", 0.4136, 0.6558, 0.7133]], "relaxed_in": "r²SCAN+U (U = 3 eV on Cu)", "starting_structure": "a calculated one from the Materials Project"}, "ground_state": {"method": "r²SCAN+U", "program": "our DFT code", "energy_above_hull_meV_per_atom": 41, "magnetic_order": "antiferromagnetic"}, "notes_on_the_results": {"notes": ["The remaining notes are on the crystal's structure and ground state.", "Relaxing the crystal in its magnetic order failed or led to another order, so its structure is not its own minimum.", "The electrons with a U may settle in several states, and this is the lowest that a search found in this cell.", "The ground state's band edges weren't searched for again with spin–orbit coupling, so its gap with that may be too wide."]}, "run_times": {"this_property": ["Our DFT code, r²SCAN+U single point with density of states (38 atoms, 72 k-points, 384-point k-mesh for the density of states, spin-polarised): 12 min on 32 vCPUs (Intel Xeon)."]}}